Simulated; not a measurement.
{"formula": "Ti6Ga2C", "space_group": "Fm-3m", "property": "plasma frequency and Fermi velocity", "method": {"name": "r²SCAN", "program": "The DFT code and BoltzTraP2 26.3.1", "known_error": "In our tests on 28 metals, its plasma frequencies missed the measured ones by 13% in the median and were mostly too high, most of all in the magnets Fe and FeSn, at 1.7 and 2.6 times the measured."}, "notes": ["BoltzTraP2 interpolated the bands from 72 irreducible k-points. The sums over the Fermi surface are at 300 K, without spin–orbit coupling. The plasma frequency is Drude's, unscreened. All electrons are taken to have one mean free path λ, which isn't calculated. Correlations that make electrons heavier are left out.", "These are the figures of the magnetic order that is given, and can change much with that order."], "caution": "The crystal's structure or ground state is in some doubt; see the notes after the results.", "structure": {"cell": {"a": 8.174}, "sites": [["Ti", "24e", 0.2546, 0, 0], ["Ga", "8c", 0.25, 0.25, 0.25], ["C", "4a", 0, 0, 0]], "relaxed_in": "r²SCAN", "starting_structure": "a calculated one from the Alexandria database"}, "values": {"plasma_frequency_eV": 2.28, "rms_fermi_velocity_1e5_m_per_s": 1.86, "resistivity_times_mean_free_path_1e-16_ohm_m2": 20.1, "spin_polarisation_of_current_percent": 1}, "ground_state": {"method": "r²SCAN", "program": "dft", "energy_above_hull_meV_per_atom": 65, "magnetic_order": "ferromagnetic"}, "notes_on_the_results": {"notes": ["The mean plasma frequency is 1.62 eV for the majority spin and 1.61 eV for the minority spin, which add in squares. In these sums the two spins have 0.41 and 0.46 states per eV and atom, with root-mean-square velocities of 1.93 and 1.80 × 10⁵ m/s. With one relaxation time, the current's spin polarisation is 1%, in favour of the majority spin.", "The remaining notes are on the crystal's structure and ground state.", "DFT often gives a metal weak moments that the real one lacks, so this one's may not be real."]}, "run_times": {"this_property": ["r²SCAN single point with band energies (9 atoms, 864 k-points, bands at 29 k-points, spin-polarised): 28 s on 4 vCPUs (AMD EPYC).", "r²SCAN single point with band energies, 2 runs (9 atoms, 864 k-points, spin-polarised): 9 s (bands at 72 k-points) and 20 s (bands at 320 k-points) on 16 vCPUs (AMD EPYC).", "BoltzTraP2, band interpolation and Boltzmann transport, 2 runs (9 atoms): 6 s (14 bands, 29 irreducible k-points) and 6 s (13 bands, 72 irreducible k-points) on 4 vCPUs (Intel Xeon).", "Together these used 10 vCPU-minutes."]}}